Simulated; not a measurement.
{"formula": "Pd3Au", "space_group": "Pmmn", "property": "Mössbauer parameters", "of": {"nucleus": "197Au"}, "method": {"name": "r²SCAN", "program": "dft", "known_error": "Those of linear gold(I) were 11 to 38% too small, and those of square-planar gold(III) up to 1.9 mm/s off, most of all where the measured one is near zero. These runs use the DFT code's usual PAW data, as the ground state did."}, "notes": ["The hyperfine field rests on the calculated magnetic order, leaves out its orbital and dipolar parts, which can be as large, and isn't given as a value. It has hardly been tested at this nucleus, and may be several times off.", "Spin–orbit coupling is left out, which can move the gradients at and beside Au. In our tests it moved some heavy elements' by next to nothing, and Bi's in Bi₂Se₃ by over half.", "The gradients are those of the magnetic state, whose order, uneven filling of the orbitals or slight distortion can give a site a gradient or an asymmetry that the structure's symmetry forbids.", "Where the asymmetry is near 1, the signs and Vzz's axis say little."], "caution": "The crystal's structure or ground state is in some doubt; see the notes after the results.", "structure": {"origin_choice": 2, "cell": {"a": 4.664, "b": 5.57, "c": 4.818}, "sites": [["Pd", "2a", 0.25, 0.25, 0.1702], ["Pd", "4e", 0.25, 0.0008, 0.6664], ["Au", "2b", 0.25, 0.75, 0.1669]], "relaxed_in": "r²SCAN", "starting_structure": "a calculated one from the Open Quantum Materials Database"}, "values": {"sites": {"Au": {"isomer_shift_mm_per_s": null, "quadrupole_splitting_mm_per_s": -0.12, "Vzz_1e21_V_per_m2": -1.01, "asymmetry": 0.96, "Vzz_axis": "along b (towards a neighbouring Pd)", "contact_hyperfine_field_T": null}}}, "ground_state": {"method": "r²SCAN", "program": "dft", "energy_above_hull_meV_per_atom": 27, "magnetic_order": "ferromagnetic"}, "notes_on_the_results": {"notes": ["The parameters are for atoms at rest. Velocities are for the γ ray of 77.3 keV. The splitting has the sign of eQVzz, for the ground level's tabulated quadrupole moment Q of +547 mb (Stone, IAEA, INDC(NDS)-0833, 2021).", "At Au the isomer shift comes out as +1.16 mm/s.", "At Au, a coarser mesh of k-points changes the quadrupole splitting by 0.01 mm/s.", "At Au the calculation gives a contact hyperfine field of −15.2 T, counted as positive along the crystal's net spin moment.", "By Löwdin's projections in the DFT code, Au's d orbitals hold 9.72 electrons, and dxy + dx²−y² − (dxz + dyz)/2 − dz² is +0.01, with z along the axis of Vzz. These counts move charge from anions to cations, so they compare only between sites with like neighbours, and to about 0.03 electron. A positive imbalance makes Vzz more positive, but uneven p orbitals, which aren't counted, often outweigh it.", "The isomer shift is against a source in Pt, from the density at the nucleus by a straight line that is fitted to the measured shifts of 12 sites. It misses those by nearly a fifth of their range, so the shift isn't given as a value.", "The remaining notes are on the crystal's structure and ground state.", "The crystal lies 27 meV per atom above another structure of this formula, one built by analogy with a form of Pd₃Cu, in space group I4/mmm.", "DFT often gives a metal weak moments that the real one lacks, so this one's may not be real."]}, "run_times": {"this_property": ["r²SCAN single point with electric field gradients (8 atoms, 3,120 k-points, spin-polarised): 2.4 min on 16 vCPUs (Intel Xeon).", "r²SCAN single point with electric field gradients on a coarser k-mesh as a check (8 atoms, 1,440 k-points, spin-polarised): 84 s on 16 vCPUs (Intel Xeon).", "r²SCAN single point (8 atoms, 720 k-points, spin-polarised): 41 s on 16 vCPUs (Intel Xeon).", "Together these used 72 vCPU-minutes."]}}